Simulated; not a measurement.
{"series": "Core levels after adsorption of EtSH on α-Al₂O₃(1-102)", "what_changes": "how the surface is ended", "about": "These values are gathered from the members' own records, and the series may have further members that aren't given here. A pair of members is compared in the methods that have both. The methods disagree on it if two put it in opposite orders, each by more than any stated margin, and it's otherwise too close to tell if one is within that margin. Signs are counted likewise. A percentage is null where the mean size is within the margin. Agreement between methods doesn't show that they're right.", "quantities": [{"quantity": "S 2p3/2 binding energy from the clean face's vacuum level, in eV", "methods_and_checks": ["Plane-wave PAW DFT in VASP 6.6.1, as the difference of total energies with and without a core hole, corrected on a surface for the hole's periodic images. Each functional takes the same structure, which r²SCAN+rVV10 in our DFT code relaxed, mostly from a learned potential's proposal. Each element's binding energies are tied to one measured line, so the functionals' agreement on their size shows little, and it's their changes between members that test them. The runs have a frozen core, and on our test molecules r²SCAN's 2p shifts of Al, Si, P and S were on average 6 to 7% larger than all-electron PySCF's, by up to 0.6 eV, and some metals' were off by as large a share or more. A small shift whose initial- and final-state parts nearly cancel can be off by a larger one. A member with unlike atoms of an element gives the sort that its note names. Unless the quantity names an element, that atom can be of another element from one member to the next, as the one that binds comes first. Outside metals each face has its own zero, its vacuum level, so a change of binding energy between faces includes that of their potentials, and spectra wouldn't show it as it stands. Members can differ in their site and coverage, and their own records have the known errors."], "members": [{"member": "bare α-Al₂O₃(1-102)", "note": "2p3/2 of S in EtSH, bonded to H and C, and to Al of the surface; its sort is unchecked against measurements", "r²SCAN": 168.81, "HSE06": 168.86, "PBEsol": 168.8}, {"member": "hydroxylated α-Al₂O₃(1-102), with 4.1 terminal OH and 4.1 bridging OH per nm²", "note": "2p3/2 of S in EtSH, bonded to H and C, and to Al of the surface; its sort is unchecked against measurements", "r²SCAN": 167.88, "HSE06": 167.94, "PBEsol": 167.88}], "agreement": {"margin": 0.1, "all methods": {"on_each_member's_sign": {"agree": 2, "disagree": 0}, "on_each_pair's_order": {"agree": 1, "disagree": 0}}, "HSE06 against r²SCAN": {"on_each_member's_sign": {"agree": 2, "disagree": 0}, "on_each_pair's_order": {"agree": 1, "disagree": 0}, "mean_difference": 0.055, "mean_absolute_difference_as_percent_of_the_mean_size": 0.0, "mean_absolute_difference_in_changes_between_members_as_percent_of_their_mean_size": 1.1}, "PBEsol against r²SCAN": {"on_each_member's_sign": {"agree": 2, "disagree": 0}, "on_each_pair's_order": {"agree": 1, "disagree": 0}, "mean_difference": -0.005, "mean_absolute_difference_as_percent_of_the_mean_size": 0.0, "mean_absolute_difference_in_changes_between_members_as_percent_of_their_mean_size": 1.1}}}, {"quantity": "shift from free EtSH's S bonded to H and C, in eV", "methods_and_checks": ["Plane-wave PAW DFT in VASP 6.6.1, as the difference of total energies with and without a core hole, corrected on a surface for the hole's periodic images. Each functional takes the same structure, which r²SCAN+rVV10 in our DFT code relaxed, mostly from a learned potential's proposal. Each element's binding energies are tied to one measured line, so the functionals' agreement on their size shows little, and it's their changes between members that test them. The runs have a frozen core, and on our test molecules r²SCAN's 2p shifts of Al, Si, P and S were on average 6 to 7% larger than all-electron PySCF's, by up to 0.6 eV, and some metals' were off by as large a share or more. A small shift whose initial- and final-state parts nearly cancel can be off by a larger one. A member with unlike atoms of an element gives the sort that its note names. Unless the quantity names an element, that atom can be of another element from one member to the next, as the one that binds comes first. Outside metals each face has its own zero, its vacuum level, so a change of binding energy between faces includes that of their potentials, and spectra wouldn't show it as it stands. Members can differ in their site and coverage, and their own records have the known errors."], "members": [{"member": "bare α-Al₂O₃(1-102)", "note": "2p3/2 of S in EtSH, bonded to H and C, and to Al of the surface; counted from free EtSH's S bonded to H and C; its sort is unchecked against measurements", "r²SCAN": -0.36, "HSE06": -0.33, "PBEsol": -0.42}, {"member": "hydroxylated α-Al₂O₃(1-102), with 4.1 terminal OH and 4.1 bridging OH per nm²", "note": "2p3/2 of S in EtSH, bonded to H and C, and to Al of the surface; counted from free EtSH's S bonded to H and C; its sort is unchecked against measurements", "r²SCAN": -1.3, "HSE06": -1.25, "PBEsol": -1.34}], "agreement": {"margin": 0.1, "all methods": {"on_each_member's_sign": {"agree": 2, "disagree": 0}, "on_each_pair's_order": {"agree": 1, "disagree": 0}}, "HSE06 against r²SCAN": {"on_each_member's_sign": {"agree": 2, "disagree": 0}, "on_each_pair's_order": {"agree": 1, "disagree": 0}, "mean_difference": 0.04, "mean_absolute_difference_as_percent_of_the_mean_size": 4.8, "mean_absolute_difference_in_changes_between_members_as_percent_of_their_mean_size": 2.1}, "PBEsol against r²SCAN": {"on_each_member's_sign": {"agree": 2, "disagree": 0}, "on_each_pair's_order": {"agree": 1, "disagree": 0}, "mean_difference": -0.05, "mean_absolute_difference_as_percent_of_the_mean_size": 6.0, "mean_absolute_difference_in_changes_between_members_as_percent_of_their_mean_size": 2.1}}}, {"quantity": "C 1s binding energy from the clean face's vacuum level, in eV", "methods_and_checks": ["Plane-wave PAW DFT in VASP 6.6.1, as the difference of total energies with and without a core hole, corrected on a surface for the hole's periodic images. Each functional takes the same structure, which r²SCAN+rVV10 in our DFT code relaxed, mostly from a learned potential's proposal. Each element's binding energies are tied to one measured line, so the functionals' agreement on their size shows little, and it's their changes between members that test them. The runs have a frozen core, and on our test molecules r²SCAN's 2p shifts of Al, Si, P and S were on average 6 to 7% larger than all-electron PySCF's, by up to 0.6 eV, and some metals' were off by as large a share or more. A small shift whose initial- and final-state parts nearly cancel can be off by a larger one. A member with unlike atoms of an element gives the sort that its note names. Unless the quantity names an element, that atom can be of another element from one member to the next, as the one that binds comes first. Outside metals each face has its own zero, its vacuum level, so a change of binding energy between faces includes that of their potentials, and spectra wouldn't show it as it stands. Members can differ in their site and coverage, and their own records have the known errors."], "members": [{"member": "bare α-Al₂O₃(1-102)", "note": "1s of C in EtSH, bonded to 2 H, C and S; its sort is unchecked against measurements", "r²SCAN": 291.37, "HSE06": 291.4, "PBEsol": 291.33}, {"member": "hydroxylated α-Al₂O₃(1-102), with 4.1 terminal OH and 4.1 bridging OH per nm²", "note": "1s of C in EtSH, bonded to 2 H, C and S; its sort is unchecked against measurements", "r²SCAN": 290.41, "HSE06": 290.46, "PBEsol": 290.36}], "agreement": {"margin": 0.1, "all methods": {"on_each_member's_sign": {"agree": 2, "disagree": 0}, "on_each_pair's_order": {"agree": 1, "disagree": 0}}, "HSE06 against r²SCAN": {"on_each_member's_sign": {"agree": 2, "disagree": 0}, "on_each_pair's_order": {"agree": 1, "disagree": 0}, "mean_difference": 0.04, "mean_absolute_difference_as_percent_of_the_mean_size": 0.0, "mean_absolute_difference_in_changes_between_members_as_percent_of_their_mean_size": 2.1}, "PBEsol against r²SCAN": {"on_each_member's_sign": {"agree": 2, "disagree": 0}, "on_each_pair's_order": {"agree": 1, "disagree": 0}, "mean_difference": -0.045, "mean_absolute_difference_as_percent_of_the_mean_size": 0.0, "mean_absolute_difference_in_changes_between_members_as_percent_of_their_mean_size": 1.0}}}, {"quantity": "shift from free EtSH's C bonded to 2 H, C and S, in eV", "methods_and_checks": ["Plane-wave PAW DFT in VASP 6.6.1, as the difference of total energies with and without a core hole, corrected on a surface for the hole's periodic images. Each functional takes the same structure, which r²SCAN+rVV10 in our DFT code relaxed, mostly from a learned potential's proposal. Each element's binding energies are tied to one measured line, so the functionals' agreement on their size shows little, and it's their changes between members that test them. The runs have a frozen core, and on our test molecules r²SCAN's 2p shifts of Al, Si, P and S were on average 6 to 7% larger than all-electron PySCF's, by up to 0.6 eV, and some metals' were off by as large a share or more. A small shift whose initial- and final-state parts nearly cancel can be off by a larger one. A member with unlike atoms of an element gives the sort that its note names. Unless the quantity names an element, that atom can be of another element from one member to the next, as the one that binds comes first. Outside metals each face has its own zero, its vacuum level, so a change of binding energy between faces includes that of their potentials, and spectra wouldn't show it as it stands. Members can differ in their site and coverage, and their own records have the known errors."], "members": [{"member": "bare α-Al₂O₃(1-102)", "note": "1s of C in EtSH, bonded to 2 H, C and S; counted from free EtSH's C bonded to 2 H, C and S; its sort is unchecked against measurements", "r²SCAN": -0.17, "HSE06": -0.15, "PBEsol": -0.25}, {"member": "hydroxylated α-Al₂O₃(1-102), with 4.1 terminal OH and 4.1 bridging OH per nm²", "note": "1s of C in EtSH, bonded to 2 H, C and S; counted from free EtSH's C bonded to 2 H, C and S; its sort is unchecked against measurements", "r²SCAN": -1.13, "HSE06": -1.09, "PBEsol": -1.22}], "agreement": {"margin": 0.1, "all methods": {"on_each_member's_sign": {"agree": 2, "disagree": 0}, "on_each_pair's_order": {"agree": 1, "disagree": 0}}, "HSE06 against r²SCAN": {"on_each_member's_sign": {"agree": 2, "disagree": 0}, "on_each_pair's_order": {"agree": 1, "disagree": 0}, "mean_difference": 0.03, "mean_absolute_difference_as_percent_of_the_mean_size": 4.6, "mean_absolute_difference_in_changes_between_members_as_percent_of_their_mean_size": 2.1}, "PBEsol against r²SCAN": {"on_each_member's_sign": {"agree": 2, "disagree": 0}, "on_each_pair's_order": {"agree": 1, "disagree": 0}, "mean_difference": -0.085, "mean_absolute_difference_as_percent_of_the_mean_size": 13.1, "mean_absolute_difference_in_changes_between_members_as_percent_of_their_mean_size": 1.0}}}, {"quantity": "shift from free EtSH's C bonded to 3 H and C, in eV", "methods_and_checks": ["Plane-wave PAW DFT in VASP 6.6.1, as the difference of total energies with and without a core hole, corrected on a surface for the hole's periodic images. Each functional takes the same structure, which r²SCAN+rVV10 in our DFT code relaxed, mostly from a learned potential's proposal. Each element's binding energies are tied to one measured line, so the functionals' agreement on their size shows little, and it's their changes between members that test them. The runs have a frozen core, and on our test molecules r²SCAN's 2p shifts of Al, Si, P and S were on average 6 to 7% larger than all-electron PySCF's, by up to 0.6 eV, and some metals' were off by as large a share or more. A small shift whose initial- and final-state parts nearly cancel can be off by a larger one. A member with unlike atoms of an element gives the sort that its note names. Unless the quantity names an element, that atom can be of another element from one member to the next, as the one that binds comes first. Outside metals each face has its own zero, its vacuum level, so a change of binding energy between faces includes that of their potentials, and spectra wouldn't show it as it stands. Members can differ in their site and coverage, and their own records have the known errors."], "members": [{"member": "bare α-Al₂O₃(1-102)", "note": "1s of C in EtSH, bonded to 3 H and C; counted from free EtSH's C bonded to 3 H and C; its sort is unchecked against measurements", "r²SCAN": -0.33, "HSE06": -0.32, "PBEsol": -0.41}, {"member": "hydroxylated α-Al₂O₃(1-102), with 4.1 terminal OH and 4.1 bridging OH per nm²", "note": "1s of C in EtSH, bonded to 3 H and C; counted from free EtSH's C bonded to 3 H and C; its sort is unchecked against measurements", "r²SCAN": -0.67, "HSE06": -0.66, "PBEsol": -0.76}], "agreement": {"margin": 0.1, "all methods": {"on_each_member's_sign": {"agree": 2, "disagree": 0}, "on_each_pair's_order": {"agree": 1, "disagree": 0}}, "HSE06 against r²SCAN": {"on_each_member's_sign": {"agree": 2, "disagree": 0}, "on_each_pair's_order": {"agree": 1, "disagree": 0}, "mean_difference": 0.01, "mean_absolute_difference_as_percent_of_the_mean_size": 2.0, "mean_absolute_difference_in_changes_between_members_as_percent_of_their_mean_size": 0.0}, "PBEsol against r²SCAN": {"on_each_member's_sign": {"agree": 2, "disagree": 0}, "on_each_pair's_order": {"agree": 1, "disagree": 0}, "mean_difference": -0.085, "mean_absolute_difference_as_percent_of_the_mean_size": 17.0, "mean_absolute_difference_in_changes_between_members_as_percent_of_their_mean_size": 2.9}}}, {"quantity": "shift from the substrate's own line, of a surface atom that the species has changed, in eV", "methods_and_checks": ["Plane-wave PAW DFT in VASP 6.6.1, as the difference of total energies with and without a core hole, corrected on a surface for the hole's periodic images. Each functional takes the same structure, which r²SCAN+rVV10 in our DFT code relaxed, mostly from a learned potential's proposal. Each element's binding energies are tied to one measured line, so the functionals' agreement on their size shows little, and it's their changes between members that test them. The runs have a frozen core, and on our test molecules r²SCAN's 2p shifts of Al, Si, P and S were on average 6 to 7% larger than all-electron PySCF's, by up to 0.6 eV, and some metals' were off by as large a share or more. A small shift whose initial- and final-state parts nearly cancel can be off by a larger one. A member with unlike atoms of an element gives the sort that its note names. Unless the quantity names an element, that atom can be of another element from one member to the next, as the one that binds comes first. Outside metals each face has its own zero, its vacuum level, so a change of binding energy between faces includes that of their potentials, and spectra wouldn't show it as it stands. Members can differ in their site and coverage, and their own records have the known errors."], "members": [{"member": "bare α-Al₂O₃(1-102)", "note": "2p3/2 of surface Al bonded to 5 O, and to S of the species; its sort is unchecked against measurements", "r²SCAN": -0.03, "HSE06": 0.03, "PBEsol": -0.02}, {"member": "hydroxylated α-Al₂O₃(1-102), with 4.1 terminal OH and 4.1 bridging OH per nm²", "note": "2p3/2 of surface Al bonded to 5 O, and to S of the species; its sort is unchecked against measurements", "r²SCAN": 0.1, "HSE06": 0.14, "PBEsol": 0.1}], "agreement": {"margin": 0.1, "all methods": {"on_each_member's_sign": {"agree": 0, "disagree": 0, "too_close_to_tell": 2}, "on_each_pair's_order": {"agree": 1, "disagree": 0}}, "HSE06 against r²SCAN": {"on_each_member's_sign": {"agree": 0, "disagree": 0, "too_close_to_tell": 2}, "on_each_pair's_order": {"agree": 1, "disagree": 0}, "mean_difference": 0.05, "mean_absolute_difference_as_percent_of_the_mean_size": null, "mean_absolute_difference_in_changes_between_members_as_percent_of_their_mean_size": 15.4}, "PBEsol against r²SCAN": {"on_each_member's_sign": {"agree": 0, "disagree": 0, "too_close_to_tell": 2}, "on_each_pair's_order": {"agree": 1, "disagree": 0}, "mean_difference": 0.005, "mean_absolute_difference_as_percent_of_the_mean_size": null, "mean_absolute_difference_in_changes_between_members_as_percent_of_their_mean_size": 7.7}}}]}